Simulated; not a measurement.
{"formula": "Cu2HgGeTe2Se2", "space_group": "C2", "property": "point defect", "of": {"defect": "N on Te's site"}, "method": {"name": "r²SCAN+rVV10 supercell at one k-point, searched from several starting structures in PBEsol, corrected for its size, and set against HSE06's band edges", "program": "VASP 6.6.1, with our DFT code for the band edges and the permittivity, and pydefect 0.10.1 for the correction", "known_error": "Twenty-four acceptors' levels were 0.26 eV from measured ones on average, and mostly too deep; formation energies were 0.5 eV off for Schottky and Frenkel pairs, nearly all in halides, and a like calculation of neutral oxygen vacancies was 0.8 eV off; those tests had no host whose gap r²SCAN closes."}, "notes": ["Charges from +1 to −1 were calculated, in a supercell of 48 atoms whose images lie 11.1 Å apart. There, at one mean-value k-point, away from Γ, VASP relaxed eight defect structures with PBEsol, and then, with r²SCAN+rVV10, the best at each charge that the defect held. A relaxation stops, often at its first step in the second functional, once it is predicted to gain under 4 meV more in the first or 8 meV in the second, and that gain is counted. One that runs out of steps may have up to 50 meV left. The size correction (after Kumagai and Oba) uses a static permittivity of 16.2 to 19.0 by axis, from our DFT code's perturbation theory with r²SCAN. That functional gives this crystal next to no gap, so the permittivity is a rough one, from a coarse k-mesh that avoids the points of high symmetry.", "N₂ is taken as no richer than at 1000 K and 1 bar, and all else is at 0 K.", "The remaining notes are on the crystal's structure and ground state.", "r²SCAN+rVV10 puts Cu's and Ag's filled d levels too high, so such a compound's gap is typically 0.6 to 1.1 eV too narrow, and can close."], "caution": "Some of these results are doubtful; see the notes after them.", "structure": {"cell": {"a": 12.838, "b": 5.965, "c": 5.95, "beta": 116.75}, "sites": [["Cu", "4c", 0.2498, 0, 0.2773], ["Hg", "2a", 0, 0.5035, 0], ["Ge", "2b", 0, 0.0315, 0.5], ["Te", "4c", 0.1416, 0.7773, 0.8699], ["Se", "4c", 0.134, 0.2424, 0.3976]], "relaxed_in": "r²SCAN+rVV10", "starting_structure": "a calculated one from the Open Quantum Materials Database"}, "values": {"host_band_gap_eV": 0.42, "stable_charges": [0, -1], "transition_levels": [{"charges": "0/-1", "above_valence_band_eV": 0.06, "below_conduction_band_eV": 0.36, "kind": "shallow acceptor"}], "formation_energy_with_fermi_level_at_valence_band_top_eV": {"0": 3.07, "-1": 3.13}, "formation_energy_with_fermi_level_in_mid_gap_eV": 2.92, "growth_for_these_energies": {"favours_the_defect": "most", "chemical_potentials_from_elements_at_0_K_eV": {"N": -1.03, "Te": -0.14}, "in_equilibrium_with": ["the phases into which the crystal would decompose, in its place", "elemental Ge", "N₂ gas at 1000 K and 1 bar", "solid GeTe from Alexandria"]}}, "ground_state": {"method": "r²SCAN+rVV10", "program": "our DFT code", "energy_above_hull_meV_per_atom": 20, "magnetic_order": "none"}, "notes_on_the_results": {"notes": ["Aligned by the mean electrostatic potential, HSE06's valence-band top lies 0.41 eV below r²SCAN+rVV10's, and its conduction-band bottom 0.01 eV above r²SCAN+rVV10's, whose gap is 0.01 eV with the supercell's settings. Since its bands meet or nearly do, r²SCAN+rVV10's edges needn't be the same states as HSE06's, so whatever rests on them is rough. Spin–orbit coupling is left out, and may narrow that gap by up to a few tenths of an eV. Unless it is said below, a deep level stays put while those edges move, so its depth changes by that edge's shift.", "The level (0/−1) is shallow: no deeper state of its hole was found by a search that began in PBEsol, and a hydrogen-like model with a calculated band mass of 1.3 free-electron masses binds it by roughly 0.06 eV.", "At a charge of −1, it has 1 Ge at 1.87 Å, 2 Cu at 1.94 Å and 1 Hg at 2.31 Å, where Te had 2 Cu at 2.56 Å, 1 Ge at 2.62 Å and 1 Hg at 2.80 Å, and lies 0.3 Å off the site, and 2 Cu atoms have moved 0.7 to 0.8 Å towards the defect's site.", "These energies put the crystal 20 meV per atom above its competing phases of other formulas, which is within the functional's error, so it is taken as level with them, which narrows the chemical potentials' range or fixes them.", "With so narrow a gap in r²SCAN the bands are far from parabolic, so the band mass is rough, and so is a shallow level's depth. Only the nearest neighbours are listed, so longer bonds may be left out."]}, "run_times": {"this_property": ["Our DFT code, r²SCAN single point (8 atoms, 48 k-points): 11 s on 4 vCPUs (AMD EPYC).", "Our DFT code, r²SCAN single point (8 atoms, 432 k-points): 17 s on 16 vCPUs (AMD EPYC).", "Our DFT code, r²SCAN single point with band energies (8 atoms, 216 k-points, bands at 282 k-points): 35 s on 16 vCPUs (AMD EPYC).", "Our DFT code, r²SCAN single point with band energies, 3 runs (8 atoms): from 13 s (5×5×5 k-mesh, bands at 4 k-points) to 29 s (216 k-points, bands at 15 k-points) on 4 vCPUs (AMD EPYC), summing to 69 s.", "Our DFT code, HSE06 single point with band energies, 2 runs (8 atoms, 75 k-points): 2.3 min (bands at 2 k-points) and 2.4 min (bands at 5 k-points) on 16 vCPUs (AMD EPYC).", "Our DFT code, HSE06 single point (8 atoms, 75 k-points): 1.8 min on 16 vCPUs (AMD EPYC).", "Our DFT code, r²SCAN DFPT permittivity and Born charges with their ground state (8 atoms, 42 k-points): 3.1 min on 16 vCPUs (AMD EPYC).", "Our DFT code, r²SCAN DFPT Γ-point phonons with their ground state (8 atoms, 42 k-points): 14 min on 16 vCPUs (AMD EPYC).", "pydefect, finite-size charge corrections, 7 runs: 2 to 3 s each on 4 vCPUs (Intel Xeon), summing to 19 s.", "Its runs, timed or not, include those on the perfect crystal, and any on an element, but not those behind its hull of competing phases."]}}